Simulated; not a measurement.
{"formula": "TlErF4", "space_group": "Cmcm", "property": "effective masses", "method": {"name": "r²SCAN without spin–orbit coupling or phonons, as the bare bands' conductivity masses, averaged over each edge's carriers at 300 K", "program": "Our DFT code and BoltzTraP2 26.3.1"}, "notes": ["A carrier's mass is the harmonic mean over directions.", "The distance to the next band is the least at one k-point, among the states within 0.1 eV of the edge.", "Spin–orbit coupling on its heavy atoms can change the masses markedly.", "Real 4f levels, which are left out, can lie within the gap, and then take the place of a band edge.", "Coordinates of k are in the reciprocal axes of the conventional cell.", "The remaining notes are on the crystal's structure and ground state.", "Er is calculated as trivalent, with its 4f electrons held in the core, so their moment and levels are left out. Its PAW file is pslibrary's, regenerated with an added f projector that was set by agreement with VASP.", "The gap in r²SCAN is usually too narrow, but the 4f levels that are left out, above all Pr's and Tb's, can really lie inside a wide gap, and make the real one narrower still.", "With spin–orbit coupling a gap in r²SCAN is usually too narrow, so it needn't be nearer the real one than the gap without.", "The ground state's values with spin–orbit coupling are our DFT code's without it, plus the changes that VASP finds in r²SCAN, since our DFT code can't add it with our PAW files that hold 4f electrons in the core."], "caution": "Some of these results are doubtful; see the notes after them.", "values": {"electron_mass_mₑ": 0.62, "electron_masses_by_direction_mₑ": {"along b": 0.46, "along c": 0.72, "along a": 0.76}, "electron_density_of_states_mass_mₑ": 0.63, "effective_density_of_conduction_states_at_300_K_per_cm3": 1.2e+19, "conduction_bottom_at": "zone-boundary point k = (0, 1, 0)", "distance_to_the_next_conduction_band_eV": 1.25, "hole_mass_mₑ": 6.0, "hole_masses_by_direction_mₑ": {"along a": 3.8, "along c": 6.0, "along b": 14}, "hole_density_of_states_mass_mₑ": 13, "effective_density_of_valence_states_at_300_K_per_cm3": 1.2e+21, "valence_top_at": "near k = (0.37, 0.08, 0)", "distance_to_the_next_valence_band_eV": 0.0}, "structure": {"cell": {"a": 4.304, "b": 13.144, "c": 8.328}, "sites": [["Tl", "4c", 0, 0.2706, 0.25], ["Er", "4a", 0, 0, 0], ["F", "4b", 0, 0.5, 0], ["F", "4c", 0, 0.0434, 0.25], ["F", "8f", 0, 0.1562, 0.5615]], "relaxed_in": "r²SCAN", "starting_structure": "a calculated one, made by putting other elements into a structure from the Materials Project or the Crystallography Open Database and relaxing it with the learned potential PET-OMat"}, "ground_state": {"method": "r²SCAN", "program": "our DFT code", "energy_above_hull_meV_per_atom": 84, "magnetic_order_without_4f_moments": "none"}, "notes_on_the_results": {"notes": ["The remaining notes are on the crystal's structure and ground state.", "Another structure of this formula, one from Alexandria in space group Cmcm too but with its atoms arranged differently, lies 15 meV per atom below the crystal.", "The ground state's band edges weren't searched for again with spin–orbit coupling, so its gap with that may be too wide."], "on_the_method": {"known_error": "We have no test on bands as narrow as its holes', whose masses depend strongly on the functional, and whose real carriers often hop as small polarons."}}, "run_times": {"this_property": ["Our DFT code, r²SCAN single point with band energies, 2 runs (12 atoms, 48 k-points): 8 s (bands at 1 k-point) and 22 s (bands at 56 k-points) on 4 vCPUs (Intel Xeon).", "Our DFT code, r²SCAN single point with band energies, 4 runs (12 atoms, 48 k-points): from 11 s (bands at 253 k-points) to 16 s (bands at 320 k-points) on 16 vCPUs (Intel Xeon), summing to 56 s.", "BoltzTraP2, band interpolation and Boltzmann transport (12 atoms, 3 bands, 555 irreducible k-points): 5 s on 4 vCPUs (AMD EPYC).", "Together these used 17 vCPU-minutes."]}}